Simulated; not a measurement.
{"step": "Mo(CH2CHCH2)Cp(CO)2* → Mo(cyclo[CCHCHCHCH])(CH2CHCH2)(CO)2* + H*", "covered_by": "CH2CHCH2*, 5 in the cell, or 2.9 a nm²", "abbreviations": {"Cp": "cyclopentadienyl, C5H5"}, "face": "Mo(110)", "about": "Part of a network of reactions for the thermal atomic layer deposition of Mo on itself. The slab was cut from the crystal at rev-vdW-DF2's lattice (a = 3.149 Å), and is 6.7 Å thick, with its lowest 50% of atoms held. In rev-vdW-DF2's tests of this slab with Cl, CO and an adatom, a finer k-mesh than the energies' moved an energy of adsorption by up to 0.03 eV (1.5%), a wider cell (where the site was the same) by 0.02 eV (0.8%), and more held layers by 0.02 eV (0.9%), where the percentages are of those energies' mean size. ", "method": "Plane-wave PAW DFT in our DFT code. rev-vdW-DF2 made the structures and vibrations, from starts that learned potentials proposed, and r²SCAN+rVV10, optB88-vdW and RPBE are single points on those structures. optB88-vdW is close kin to rev-vdW-DF2, so their agreement shows little. RPBE has no dispersion, so it binds large fragments too weakly, to the slab and to each other. A star marks what is adsorbed. Energies are electronic, with no zero-point energy unless they say so. PET-MAD ran with D3 dispersion. The slab is Mo100, with its lowest 50 atoms held, in a cell of 1.75 nm² by 25 Å, with a dipole correction. Its k-mesh is 2×2 shifted for structures and 3×3 for energies, which are extrapolated from a Gaussian smearing of 0.2 eV. Each energy had a search for lower electronic states. rev-vdW-DF2's also tested for a magnet, and the other methods have spin only where it found one. In a bond or a structure the slab's atoms are marked (s) and the layer's (l), and z is from the slab's highest atom under the layer alone. Atoms count as bonded within 1.22 times the sum of their covalent radii plus 0.1 Å, and hollows of different stacking aren't told apart. Wavenumbers are with the slab held still, so by the reduced mass the stretch of a bond to one of its atoms is too low, by up to about half where that atom is much the lighter. The layer is held still too, so the stretch of a heavy atom's bond to one of its light atoms can be several times too low. The layer's copies are spectators, and whatever the equation names is added to them. Every structure has that same count, which stay whole on the slab but are arranged anew, and its energy is taken against the layer alone, as its own search arranged it, which needn't be the lowest way. What is added can squeeze the spectators into the rest of a small cell, which can cost more than on a wide face at this coverage. Only a metal atom that is added, bare or in a complex, may bond to spectators, and not if one of its ligands is their like. Any other bond to one counts as another species, and so as another step. Whether such a layer would form, or last at a process's temperature, isn't tested here. Each reactant and product is at its lowest found, in a cell of its own with the whole layer. But Mo(CH2CHCH2)Cp(CO)2* was sought by landing the free molecule, so a lower form may lie behind a barrier. A path may pass through such a form, and the values still count from the given one.", "the_layer_alone_in_rev-vdW-DF2": {"copies_by_their_bonds": {"C to 1 Mo; C to 2 Mo; C to 3 Mo; H to 1 Mo (×2)": 5}}, "search": "The learned potential PET-MAD began 18 scans and 40 guesses with the bonds half made, tried tops in 112 further arrangements of the spectators, and refined the lowest. DFT tried 3 of its lowest paths, and a lower one may exist. Moves between sites, of the spectators too, are taken to be faster than the step.", "known_errors": ["Against 15 barriers of small molecules on Ru, Rh, Ir and NiAl, derived from measurements (three are those of functionals that match molecular beams, one of them RPBE), the mean absolute error was 0.41 eV (46% of the mean size) in rev-vdW-DF2, 0.50 (55%) in r²SCAN+rVV10, 0.35 (39%) in optB88-vdW and 0.16 (18%) in RPBE. On average rev-vdW-DF2 put the 7 from the gas 0.56 eV (77%) too low, the 5 splittings on the surface 0.29 eV (31%) too low and the 3 recombinations 0.28 eV (22%) too high. In rev-vdW-DF2, 29 differences between them of over 0.2 eV (0.87 on average) were 58% off, and 86% had the right sign. So rev-vdW-DF2 missed our pass mark (0.2 eV and 25%, with differences under 50% off and 85% right in sign). RPBE met it. Trends between faces are barely tested. No measured case had a halogen, a precursor or a large ligand, or was on Mo or a silicide.", "In all 26 whole reactions that were checked against tabulated enthalpies (of metal halides, carbonyls and RuO₄), all four methods put the way from the gaseous precursor to the film too far uphill, by a mean 1.6 to 1.9 eV a molecule (47% to 57% of the mean size). Their spread doesn't show this error, and how it's shared among the steps is unknown.", "That check is of clean faces. Among spectators only two values were checked, water's binding among O on Ru and CO's barrier to burning among O on Rh (with 0.44 of a layer, against the measured 0.5), and the mean absolute error was 0.18 eV (20% of the mean size) in rev-vdW-DF2, 0.33 (37%) in r²SCAN+rVV10, 0.18 (21%) in optB88-vdW and 0.27 (30%) in RPBE. These are too few for a pass.", "A lower arrangement may exist. A fragment that is no step's reactant has seldom had such a start.", "Of 161 random states and tops on covered faces, a search twice as long from another seed found one lower by over 0.1 eV for 29 (18%), by 1.12 eV at most, and only a higher one for 25. It found one for 1 of the 2 that had none.", "In 14 random cases with no spin in the narrower cells, VASP's r²SCAN+rVV10 gave the saddles' heights over their two ends within 0.008 eV of this program's on average (1.0% of their mean size), and 0.04 eV at worst."], "outcome": "The top is a saddle that was converged on DFT's forces, with a negative curvature along its mode. DFT relaxations from its two sides gave the structures before and after it. Those could stop at 0.05 eV/Å, so either may be a shelf and no true minimum.", "top_above_the_reactants_eV": {"covered": {"rev-vdW-DF2": 1.03, "r²SCAN+rVV10": 1.22, "optB88-vdW": 1.1, "RPBE": 1.24, "range": "0.21 eV, 18% of their mean size (0.19 eV without RPBE)"}, "clean": {"rev-vdW-DF2": 0.95, "r²SCAN+rVV10": 1.1, "optB88-vdW": 1.05, "RPBE": 1.28}}, "top_above_the_free_molecule_eV": {"covered": {"rev-vdW-DF2": -1.38, "r²SCAN+rVV10": -1.64, "optB88-vdW": -1.36, "RPBE": 2.24, "range": "3.88 eV, 234% of their mean size (0.28 eV without RPBE)", "signs": "differ, but only by RPBE's"}, "clean": {"rev-vdW-DF2": -4.22, "r²SCAN+rVV10": -4.65, "optB88-vdW": -3.81, "RPBE": -1.05}}, "rise_of_the_top_from_the_clean_face_eV": {"rev-vdW-DF2": 2.85, "r²SCAN+rVV10": 3.01, "optB88-vdW": 2.44, "RPBE": 3.29, "range": "0.85 eV, 29% of their mean size (0.57 eV without RPBE)", "signs": "agree"}, "entrance": "PET-MAD pressed the molecule through the layer onto the slab and lifted it off in several ways, and DFT relaxed only the highest point of the lowest one or two, with the height of its centre held and springs that keep its bonds from stretching far, which can raise it. A point whose layer then moved by over 0.8 Å is passed over, so the easiest way in may be lower. It lay 4.6 Å from the slab, and at -0.05 eV against the free molecule in rev-vdW-DF2. So no clear barrier over the gas was seen, but the potential may hide one further in.", "rates": {"about": "By transition-state theory, at kT/h over the highest in free energy of the top and the two sides, with no tunnelling, diffusion or count of equivalent paths. Where two fragments meet, a constant is per site, and is to be multiplied by both coverages. The adsorbate's atoms vibrate harmonically on a rigid slab, with imaginary modes and those under 50 cm⁻¹ raised to that, which understates the entropy of what is loosely bound. They leave out the layer's own vibrations and the entropy of its arrangements. The products apart have no energy here, so no rise to them is counted.", "°C": [200, 300, 400], "forward": {"rev-vdW-DF2_zero_point_change_to_the_top_eV": -0.16, "rev-vdW-DF2_prefactor_over_the_top_at_300_°C_per_s": "7.9e+11", "log10_rate_constant_per_s": {"rev-vdW-DF2": [2.6, 4.3, 5.4], "r²SCAN+rVV10": [0.6, 2.6, 4.0], "optB88-vdW": [1.9, 3.6, 4.9], "RPBE": [0.4, 2.4, 3.8], "range": [2.2, 1.9, 1.6], "range_without_RPBE": [2.0, 1.7, 1.4]}}, "from_the_gas": {"about": "Of an ideal gas that is trapped at every collision, and then either leaves or takes this step, on 15 sites a nm². It assumes a free way to where the path begins, which may be a ready hole in the layer, so the real chance may be orders of magnitude lower.", "collisions_per_site_and_s_at_10_Pa": [5000.0, 4600.0, 4200.0], "log10_chance_per_collision_if_the_way_in_is_free": {"rev-vdW-DF2": [0.0, 0.0, 0.0], "r²SCAN+rVV10": [0.0, 0.0, 0.0], "optB88-vdW": [0.0, 0.0, 0.0], "RPBE": [-29.8, -26.1, -23.4], "range": [29.8, 26.1, 23.4], "range_without_RPBE": [0.0, 0.0, 0.0]}}}, "in_rev-vdW-DF2": {"apart": {"Mo(CH2CHCH2)Cp(CO)2*": "Mo to 4 Mo; C to 2 Mo (×2); C to 1 Mo; C to 3 Mo (×2); O to 1 Mo; O to 2 Mo"}, "along_the_path": {"before": {"eV_against_the_top_on_the_structures_mesh": -0.9, "parting_C14–H15_Å": 1.08, "bonded": "Mo to 3 Mo; C to 2 Mo; C to 1 Mo; C to 3 Mo (×3); H to 1 Mo; O to 1 Mo"}, "top": {"eV_against_the_top_on_the_structures_mesh": 0.0, "parting_C14–H15_Å": 1.51, "bonded": "Mo to 3 Mo; C to 2 Mo; C to 1 Mo (×2); C to 3 Mo (×3); H to 1 Mo; H to 2 Mo; O to 1 Mo"}, "after": {"eV_against_the_top_on_the_structures_mesh": -0.23, "parting_C14–H15_Å": 2.11, "bonded": "Mo to 3 Mo; C to 2 Mo; C to 1 Mo (×2); C to 3 Mo (×3); H to 1 Mo; H to 3 Mo; O to 1 Mo"}}, "at_the_top": {"bonds_to_the_slab_Å": {"Mo1–Mo(s)": [2.74, 2.78, 2.83], "C2–Mo(s)": [2.33, 2.35], "C5–Mo(s)": [2.16], "C7–Mo(s)": [2.36, 2.4, 2.42], "H8–Mo(s)": [2.03], "C14–Mo(s)": [2.3], "H15–Mo(s)": [1.95, 2.14], "C20–Mo(s)": [2.14, 2.14, 2.31], "C22–Mo(s)": [2.12, 2.23, 2.25], "O23–Mo(s)": [2.12]}, "own_bonds_Å": {"Mo1–C5": 2.61, "C2–C5": 1.46, "C5–C7": 1.47, "C7–H8": 1.15, "Mo1–C10": 2.44, "Mo1–C12": 2.29, "C10–C12": 1.42, "Mo1–C14": 2.14, "C12–C14": 1.45, "Mo1–C16": 2.28, "C14–C16": 1.46, "Mo1–C18": 2.43, "C10–C18": 1.42, "C16–C18": 1.42, "Mo1–C20": 2.45, "Mo1–O21": 2.14, "C20–O21": 1.3, "Mo1–C22": 2.1, "C22–O23": 1.32}, "bader_charge_e": -2.93, "bader_charges_e": {"Mo1": 1.15, "C2": -0.33, "C5": -0.24, "C7": -0.41, "C10": -0.12, "C12": -0.12, "C14": -0.37, "C16": -0.16, "C18": -0.1, "C20": -0.07, "O21": -1.12, "C22": -0.15, "O23": -1.07}, "work_function_eV": {"the_layer_alone": 3.57, "with_it": 3.64}, "wavenumbers_cm-1": "986i 90 113 150 162 171 187 199 220 250 266 286 320 327 336 343 347 348 356 384 411 421 437 457 481 536 573 610 662 692 714 715 756 789 794 806 822 855 891 937 953 978 986 1026 1041 1047 1095 1126 1142 1150 1160 1207 1227 1245 1266 1332 1344 1361 1388 1398 2403 2710 2836 2938 3057 3104 3120 3135 3141", "to_the_nearest_spectators_Å": ["H17–H(l) 1.95", "H9–H(l) 2.09", "H15–C(l) 2.38"], "structure_Å": "Mo1 0.00 0.00 2.32; C2 0.55 -3.49 2.02; H3 0.19 -4.55 2.02; H4 1.51 -3.35 2.53; C5 -0.51 -2.55 2.39; H6 -0.48 -2.04 3.38; C7 -1.80 -2.88 1.75; H8 -2.02 -4.00 1.87; H9 -2.65 -2.34 2.20; C10 0.86 0.79 4.46; H11 0.91 0.20 5.37; C12 1.84 0.81 3.42; H13 2.76 0.23 3.42; C14 1.37 1.65 2.34; H15 2.09 2.43 1.26; C16 0.11 2.22 2.82; H17 -0.50 2.94 2.27; C18 -0.19 1.66 4.08; H19 -1.11 1.83 4.64; C20 -2.25 -0.02 1.37; O21 -2.11 -0.17 2.65; C22 1.65 -0.99 1.49; O23 2.69 -1.62 2.01; Mo(s) -0.04 -1.94 0.38; Mo(s) -1.00 0.90 -0.11; Mo(s) 1.67 0.85 0.20; Mo(s) 0.90 -4.37 -0.12; Mo(s) -1.92 -4.29 -0.14; Mo(s) -2.81 -1.71 -0.10; Mo(s) 3.55 3.41 0.03; Mo(s) -3.69 0.87 0.04; Mo(s) 2.80 -1.79 -0.10; H(l) -2.33 3.51 1.93; H(l) -4.64 -2.84 2.61; C(l) 3.97 3.56 2.21"}}, "notes": ["In RPBE the reactant lies above the free molecule at this structure, so barriers and rates from that state mean little there."], "doubts": ["Some of these results are doubtful; see the notes after them."], "notes_on_the_results": {"doubts": ["In rev-vdW-DF2 1 of 4 starts of Mo(CH2CHCH2)Cp(CO)2* didn't stay as they were. The lowest of those became MoCp(CO)2* + CH2CHCH2*, 0.14 eV below the given state, which may be short-lived.", "On PET-MAD 19 of 112 starts of Mo(CH2CHCH2)Cp(CO)2* on the clean face broke up, so it may split as it lands. Its state is only the lowest that stayed whole."]}, "run_times": ["a search for a fragment's layers with the learned potential PET-MAD (188 atoms): 5,809 s on 16 vCPUs (Intel Xeon).", "anneals by molecular dynamics, and relaxations with a learned potential, and not DFT (140 atoms): 139 s on one shared H100.", "relaxations with a learned potential, and not DFT (140 atoms): 2 s on one shared H100.", "rev-vdW-DF2 relaxation of a slab in our DFT code, 5 runs (140 atoms): 140 to 837 s each on 16 vCPUs (AMD EPYC, Intel Xeon).", "rev-vdW-DF2 single point on a slab in our DFT code, with a search for lower electronic states, 2 runs (140 atoms): 127 to 727 s each on 16 vCPUs (AMD EPYC, Intel Xeon).", "a search for a fragment's poses with the learned potential PET-MAD (123 atoms): 1,533 s on 16 vCPUs (AMD EPYC).", "a search for a step's saddles with the learned potential PET-MAD, 2 runs (123 to 163 atoms): 1,959 to 3,824 s each on 16 vCPUs (AMD EPYC).", "a search for a fragment's poses among spectators with the learned potential PET-MAD (163 atoms): 1,468 s on 16 vCPUs (AMD EPYC).", "rev-vdW-DF2 search for a saddle and its ends in our DFT code, with the learned potential PET-MAD choosing the steps (163 atoms): 2,460 s on 16 vCPUs (AMD EPYC).", "r²SCAN+rVV10 single point on a slab in our DFT code, with a search for lower electronic states, 2 runs (140 to 163 atoms): 417 to 908 s each on 16 vCPUs (Intel Xeon).", "optB88-vdW single point on a slab in our DFT code, with a search for lower electronic states, 2 runs (140 to 163 atoms): 305 to 381 s each on 16 vCPUs (Intel Xeon).", "RPBE single point on a slab in our DFT code, with a search for lower electronic states, 2 runs (140 to 163 atoms): 87 to 246 s each on 16 vCPUs (AMD EPYC, Intel Xeon).", "a run of our DFT code that needed more memory (163 atoms): 376 s on 16 vCPUs (Intel Xeon).", "rev-vdW-DF2 single point on a slab in our DFT code, with a search for lower electronic states (163 atoms): 711 s on 32 vCPUs (Intel Xeon).", "rev-vdW-DF2 force constants of an adsorbate by finite differences in our DFT code, 4 runs (163 atoms): 1,275 to 2,927 s each on 16 vCPUs (AMD EPYC, Intel Xeon)."]}